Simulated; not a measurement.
{"material": "Pnma GeSe(001) on F-43m BN(110)", "family": "junctions of semiconductors and insulators", "design": {"substrate": "BN F-43m", "film": "GeSe", "fit": 1}, "method": "One abrupt interface between two stoichiometric slabs in vacuum, at 0 K, with the film strained to the substrate. Indices are on the axes of each space group's standard setting. Each crystal was relaxed beforehand in r²SCAN+rVV10 in VASP. The learned potential PET-MAD ranked its faces and endings, and with D3 chose the arrangement, and but for magnetic metals and some other magnets set the film's thinning and inner displacements and each slab's far face, which DFT holds as they are. r²SCAN+rVV10 in our DFT code (PAW, 480 eV, dipole correction) relaxed up to 6 Å on each side of the interface, and the same atoms of each slab alone, for up to three pairs of endings. The values are those of the pair with the highest work of separation less the cost of its two cuts, which is the potential's less what the bare slabs gain in DFT. Band edges are those of the unstrained bulk crystals in HSE06, plus any spin–orbit shift from r²SCAN in VASP, lined up by the atoms' potentials in each slab's middle, and followed to the interface along any field there.", "check_against_measurements": {"summary": "The valence offsets were compared with published measurements on 103 pairs, whatever face was measured, and the conduction offsets on 40, many of them derived from measured gaps. They were 0.91 and 0.93 eV off (root mean square). Half of the valence offsets were within 0.38 eV, but 19 missed by over 1 eV, and the worst by 3.9 eV. Sorted afterwards, those with a face that is said to be made neutral by a partly filled plane, or with a warning of a field, did no better than predicting no change, and those with a gap of over 6 eV were about 1.2 eV off. The work and the dipole are unchecked. About a fifth of the library was added after this comparison: most of its magnets, ordered alloys and semimetals, every crystal of over 24 atoms, and those with Pr, Nd or a noble gas.", "properties": {"valence offset": {"bar": "missed, with a mean error in a change of 0.92 eV, against a bar of 0.35 and 1.76 for predicting no change", "least_change_taken_as_resolved": "0.95 eV"}, "conduction offset": {"bar": "missed, with a mean error in a change of 0.70 eV, against a bar of 0.35 and 1.42 for predicting no change", "least_change_taken_as_resolved": "0.95 eV"}}}, "known_limit": "Our DFT code often warns that a k-mesh, which is shifted off Γ, lacks the crystal's symmetry. For 107 bulk crystals with that warning, the HSE06 gaps were within 0.1 eV of VASP's. Its effect on the slabs is untested.", "warnings": ["Nothing tests how far the two crystals would react in time, or whether this interface could be grown. Other faces, endings or oxygen contents can give very different values."], "caution": "Some of these results are doubtful; see the notes after them.", "substrate": {"formula": "BN", "space_group": "F-43m", "lattice_lengths_A": [3.611, 3.611, 3.611], "face": "(110)", "cells_in_the_ending": 1, "outer_planes_before_relaxing": "BN, BN at 1.3 Å, BN at 2.6 Å", "on_the_relaxed_bare_face": "each element's outermost atom lies at a depth of 0.0 Å for N and 0.2 Å for B", "hse06_gap_eV": 5.79, "r2scan_rvv10_gap_without_spin_orbit_coupling_eV": 4.96, "spin_orbit_coupling_included": false, "bare_ionisation_energy_eV": 7.94, "bare_electron_affinity_eV": 2.15}, "film": {"formula": "GeSe", "space_group": "Pnma", "lattice_lengths_A": [10.904, 3.785, 4.571], "face": "(001)", "cells_in_the_ending": 1, "outer_planes_before_relaxing": "Ge, Se₂ at 1.8 Å, Ge at 2.3 Å", "on_the_relaxed_bare_face": "each element's outermost atom lies at a depth of 0.0 Å for Ge and 1.3 Å for Se", "note": "The lattice lengths are the unstrained crystal's, and the bare levels the strained film's.", "hse06_gap_eV": 1.33, "r2scan_rvv10_gap_without_spin_orbit_coupling_eV": 1.04, "spin_orbit_coupling_included": true, "bare_ionisation_energy_eV": 4.86, "bare_electron_affinity_eV": 3.52}, "fit": "2 cells of GeSe(001) on 9 of BN(110), with [010] along [1-1-4], in 83.0 Å² and 278 atoms; the film is strained by +1.2% and −0.7% in the plane and −0.6% along its normal", "values": {"valence_offset_eV": 2.44, "conduction_offset_eV": -2.02, "work_of_separation_J_per_m2": 0.44, "shortest_distance_across_A": 2.23, "interface_dipole_eV": -0.65, "alignment": "straddling (type I), with the lower conduction edge in GeSe and the higher valence edge in GeSe"}, "standard_errors": {}, "definitions": {"valence_offset_eV": "The film's valence edge less the substrate's.", "conduction_offset_eV": "The film's conduction edge less the substrate's.", "work_of_separation_J_per_m2": "The energy to part the interface into two relaxed slabs, with the film still strained.", "shortest_distance_across_A": "The shortest distance between an atom of the substrate and one of the film.", "interface_dipole_eV": "How far joining raises the film's levels against the substrate's, from where a common vacuum level puts them."}, "search": ["the learned potential PET-MAD, with D3's dispersion, relaxed 32 placings, and has a work of separation of 0.41 J/m² for this one", "BN ends, before relaxing and in one cell of its face, in BN, BN at 1.3 Å, BN at 2.6 Å", "GeSe ends, before relaxing and in one cell of its face, in Ge, Se₂ at 1.8 Å, Ge at 2.3 Å"], "other_endings": [], "bonding": "shortest distance across 2.23 Å (Ge–B, the film's atom first); contacts within 1.17 times their covalent radii and 0.7 Å of both atoms' shortest: Ge–B 2.4 per nm² at 2.23–2.26 Å", "structure": {"cell_A": [[2.553, 7.221, 0.0], [-10.212, 3.611, 0.0], [0.0, 0.0, 51.2]], "symbols": "B N B N B N B N B N B N B N B N B N B N B N B N B N B N B N B N B N B N B N B N B N B N B N B N B N B N B N B N B N B N B N B N B N B N B N B N B N B N B N B N B N B N B N B N B N B N B N B N B N B N B N B N B N B N B N B N B N B N B N B N B N B N B N B N B N B N B N B N B N B N B N B N B N B N B N B N B N B N B N B N B N B N B N B N B N B N B N B N B N B N B N B N B N B N B N B N B N B N B N Ge Se Se Ge Ge Se Se Ge Ge Se Se Ge Ge Se Se Ge Ge Se Se Ge Ge Se Se Ge Ge Se Se Ge Ge Se Se Ge Ge Se Se Ge Ge Se Se Ge Ge Se Se Ge Ge Se Se Ge Ge Se Se Ge Ge Se Se Ge Ge Se Se Ge Ge Se Se Ge Ge Se Se Ge Ge Se Se Ge Ge Se Se Ge Ge Se Se Ge", "substrate_atoms": 198, "positions_from_the_learned_potential_A": [[-7.66, 7.03, 7.12], [-6.38, 6.38, 6.9], [-6.38, 5.41, 8.12], [-7.66, 4.53, 8.14], [-7.66, 3.61, 9.46], [-6.38, 6.32, 9.44], [-6.38, 5.42, 10.71], [-7.66, 4.51, 10.71], [-7.66, 7.22, 11.99], [-6.38, 6.32, 11.99], [-6.38, 5.42, 13.27], [-7.66, 4.51, 13.27], [-7.66, 3.61, 14.54], [-6.38, 6.32, 14.54], [-6.38, 5.42, 15.82], [-7.66, 4.51, 15.82], [-7.66, 3.61, 17.07], [-6.38, 6.31, 17.09], [-6.38, 5.42, 18.41], [-7.66, 4.54, 18.41], [-7.66, 3.43, 19.41], [-6.37, 6.37, 19.65], [-7.66, 10.64, 7.12], [-6.38, 9.99, 6.9], [-6.38, 9.02, 8.12], [-7.66, 8.14, 8.14], [-7.66, 7.22, 9.46], [-6.38, 9.93, 9.44], [-6.38, 9.03, 10.71], [-7.66, 8.12, 10.71], [-10.21, 3.61, 11.99], [-6.38, 9.93, 11.99], [-6.38, 9.03, 13.27], [-7.66, 8.12, 13.27], [-7.66, 7.22, 14.54], [-6.38, 9.93, 14.54], [-6.38, 9.03, 15.82], [-7.66, 8.12, 15.82], [-7.66, 7.22, 17.07], [-6.38, 9.93, 17.09], [-6.38, 9.02, 18.4], [-7.66, 8.14, 18.39], [-7.66, 7.03, 19.42], [-6.37, 9.98, 19.63], [-5.11, 7.03, 7.12], [-3.83, 6.38, 6.9], [-3.83, 5.41, 8.12], [-5.11, 4.53, 8.14], [-5.11, 3.61, 9.46], [-3.83, 6.32, 9.44], [-3.83, 5.42, 10.71], [-5.11, 4.51, 10.71], [-5.11, 7.22, 11.99], [-3.83, 6.32, 11.99], [-3.83, 5.42, 13.27], [-5.11, 4.51, 13.27], [-5.11, 3.61, 14.54], [-3.83, 6.32, 14.54], [-3.83, 5.42, 15.82], [-5.11, 4.51, 15.82], [-5.11, 3.61, 17.07], [-3.83, 6.32, 17.09], [-3.83, 5.42, 18.4], [-5.1, 4.54, 18.4], [-5.12, 3.43, 19.41], [-3.82, 6.38, 19.65], [-7.66, 3.42, 7.12], [-6.38, 2.76, 6.9], [-3.83, 9.02, 8.12], [-5.11, 8.14, 8.14], [-5.11, 7.22, 9.46], [-6.38, 2.71, 9.44], [-3.83, 9.03, 10.71], [-5.11, 8.12, 10.71], [-7.66, 3.61, 11.99], [-6.38, 2.71, 11.99], [-3.83, 9.03, 13.27], [-5.11, 8.12, 13.27], [-5.11, 7.22, 14.54], [-6.38, 2.71, 14.54], [-3.83, 9.03, 15.82], [-5.11, 8.12, 15.82], [-5.11, 7.21, 17.07], [-6.38, 2.71, 17.09], [-3.83, 9.02, 18.4], [-5.1, 8.14, 18.4], [-5.11, 7.03, 19.42], [-6.38, 2.77, 19.65], [-2.55, 7.03, 7.12], [-1.28, 6.38, 6.9], [-1.28, 5.41, 8.12], [-2.55, 4.53, 8.14], [-2.55, 3.61, 9.46], [-1.28, 6.32, 9.44], [-1.28, 5.42, 10.71], [-2.55, 4.51, 10.71], [-2.55, 7.22, 11.99], [-1.28, 6.32, 11.99], [-1.28, 5.42, 13.27], [-2.55, 4.51, 13.27], [-2.55, 3.61, 14.54], [-1.28, 6.32, 14.54], [-1.28, 5.42, 15.82], [-2.55, 4.51, 15.82], [-2.55, 3.6, 17.06], [-1.28, 6.32, 17.09], [-1.26, 5.43, 18.39], [-2.55, 4.54, 18.4], [-2.57, 3.44, 19.39], [-1.26, 6.39, 19.64], [-5.11, 3.42, 7.12], [-3.83, 2.76, 6.9], [-3.83, 1.8, 8.12], [-2.55, 8.14, 8.14], [-2.55, 7.22, 9.46], [-3.83, 2.71, 9.44], [-3.83, 1.81, 10.71], [-2.55, 8.12, 10.71], [-5.11, 3.61, 11.99], [-3.83, 2.71, 11.99], [-3.83, 1.81, 13.27], [-2.55, 8.12, 13.27], [-2.55, 7.22, 14.54], [-3.83, 2.71, 14.54], [-3.83, 1.81, 15.82], [-2.55, 8.12, 15.82], [-2.55, 7.22, 17.06], [-3.83, 2.71, 17.09], [-3.82, 1.8, 18.37], [-2.55, 8.14, 18.4], [-2.55, 7.03, 19.42], [-3.83, 2.77, 19.62], [-0.0, 3.42, 7.12], [-8.94, 6.38, 6.9], [-8.94, 5.41, 8.12], [-0.0, 0.92, 8.14], [-7.66, 10.83, 9.46], [-8.94, 6.32, 9.44], [-8.94, 5.42, 10.71], [0.0, 0.9, 10.71], [0.0, 3.61, 11.99], [-8.94, 6.32, 11.99], [-8.94, 5.42, 13.27], [0.0, 0.9, 13.27], [-7.66, 10.83, 14.54], [-8.94, 6.32, 14.54], [-8.94, 5.42, 15.82], [0.0, 0.9, 15.82], [-7.66, 10.83, 17.07], [-8.94, 6.32, 17.1], [-8.95, 5.43, 18.42], [-0.0, 0.92, 18.4], [-7.64, 10.63, 19.43], [-8.94, 6.39, 19.64], [-0.0, 7.03, 7.12], [1.28, 6.38, 6.9], [1.28, 5.41, 8.12], [-0.0, 4.53, 8.14], [0.0, 3.61, 9.46], [1.28, 6.32, 9.44], [1.28, 5.42, 10.71], [0.0, 4.51, 10.71], [0.0, 7.22, 11.99], [1.28, 6.32, 11.99], [1.28, 5.42, 13.27], [0.0, 4.51, 13.27], [0.0, 3.61, 14.54], [1.28, 6.32, 14.54], [1.28, 5.42, 15.82], [0.0, 4.51, 15.82], [0.0, 3.62, 17.08], [1.27, 6.32, 17.09], [1.27, 5.41, 18.4], [-0.01, 4.53, 18.38], [-0.01, 3.53, 19.57], [1.28, 6.35, 19.63], [-2.55, 3.42, 7.12], [-1.28, 2.76, 6.9], [-1.28, 1.8, 8.12], [-2.55, 0.92, 8.14], [0.0, 7.22, 9.46], [-1.28, 2.71, 9.44], [-1.28, 1.81, 10.71], [0.0, 8.12, 10.71], [-2.55, 3.61, 11.99], [-1.28, 2.71, 11.99], [-1.28, 1.81, 13.27], [-2.55, 0.9, 13.27], [0.0, 7.22, 14.54], [-1.28, 2.71, 14.54], [-1.28, 1.81, 15.82], [-2.55, 0.9, 15.82], [0.0, 7.22, 17.07], [-1.27, 2.71, 17.09], [-1.28, 1.8, 18.36], [-2.55, 0.92, 18.36], [0.03, 7.17, 19.54], [-1.31, 2.73, 19.61], [-5.65, 6.53, 44.3], [-5.97, 8.67, 42.95], [-3.56, 5.79, 43.03], [1.83, 5.91, 42.48], [-3.29, 7.72, 41.35], [-8.74, 7.62, 40.82], [-0.95, 6.9, 40.74], [-6.36, 6.79, 40.18], [-1.33, 5.0, 39.05], [-6.03, 8.7, 38.51], [-3.67, 5.82, 38.4], [1.83, 5.91, 37.93], [-3.27, 7.71, 36.7], [-8.78, 7.63, 36.23], [-0.93, 6.9, 36.13], [-6.42, 6.81, 35.66], [-1.32, 5.01, 34.43], [-6.03, 8.7, 33.96], [-3.67, 5.82, 33.86], [1.83, 5.91, 33.38], [-3.27, 7.71, 32.16], [-8.78, 7.63, 31.69], [-0.93, 6.9, 31.58], [-6.42, 6.81, 31.11], [-1.32, 5.01, 29.88], [-6.03, 8.7, 29.42], [-3.67, 5.82, 29.31], [1.83, 5.91, 28.84], [-3.27, 7.71, 27.61], [-8.78, 7.63, 27.14], [-0.94, 6.87, 27.04], [-6.43, 6.83, 26.46], [-1.32, 4.94, 25.38], [-5.98, 8.76, 24.81], [-3.72, 5.73, 24.76], [1.92, 6.06, 24.22], [-3.25, 7.54, 23.03], [-8.5, 7.68, 22.69], [-0.82, 6.72, 22.84], [-0.32, 4.82, 21.4], [-6.93, 2.92, 44.3], [-7.24, 5.06, 42.95], [-4.84, 2.18, 43.03], [0.56, 2.3, 42.48], [-4.56, 4.11, 41.35], [-10.01, 4.01, 40.82], [-2.22, 3.28, 40.74], [-7.64, 3.18, 40.18], [-2.61, 1.39, 39.05], [-7.31, 5.09, 38.51], [-4.94, 2.21, 38.4], [0.56, 2.3, 37.93], [-4.55, 4.1, 36.7], [-10.05, 4.02, 36.23], [-2.2, 3.29, 36.13], [-7.7, 3.2, 35.66], [-2.59, 1.4, 34.43], [-7.31, 5.09, 33.96], [-4.94, 2.21, 33.86], [0.56, 2.3, 33.38], [-4.55, 4.1, 32.16], [-10.05, 4.02, 31.69], [-2.2, 3.29, 31.58], [-7.7, 3.2, 31.11], [-2.59, 1.4, 29.88], [-7.31, 5.09, 29.42], [-4.94, 2.21, 29.31], [0.56, 2.3, 28.84], [-4.55, 4.1, 27.61], [-10.05, 4.02, 27.14], [-2.24, 3.23, 27.09], [-7.7, 3.22, 26.51], [-2.54, 1.35, 25.38], [-7.35, 5.08, 24.79], [-4.93, 2.1, 24.67], [0.53, 2.39, 24.2], [-4.62, 4.05, 23.04], [0.19, 0.58, 22.38], [-2.17, 3.34, 22.62], [-1.97, 1.33, 21.28]], "relaxed_positions_A": [[-7.66, 7.03, 7.12], [-6.38, 6.38, 6.9], [-6.38, 5.41, 8.12], [-7.66, 4.53, 8.14], [-7.66, 3.61, 9.46], [-6.38, 6.32, 9.44], [-6.38, 5.42, 10.71], [-7.66, 4.51, 10.71], [-7.66, 7.22, 11.99], [-6.38, 6.32, 11.99], [-6.38, 5.42, 13.27], [-7.66, 4.51, 13.27], [-7.66, 3.61, 14.54], [-6.38, 6.32, 14.54], [-6.38, 5.42, 15.82], [-7.66, 4.51, 15.82], [-7.66, 3.6, 17.08], [-6.38, 6.31, 17.09], [-6.39, 5.41, 18.43], [-7.66, 4.53, 18.41], [-7.66, 3.42, 19.43], [-6.38, 6.36, 19.65], [-7.66, 10.64, 7.12], [-6.38, 9.99, 6.9], [-6.38, 9.02, 8.12], [-7.66, 8.14, 8.14], [-7.66, 7.22, 9.46], [-6.38, 9.93, 9.44], [-6.38, 9.03, 10.71], [-7.66, 8.12, 10.71], [-10.21, 3.61, 11.99], [-6.38, 9.93, 11.99], [-6.38, 9.03, 13.27], [-7.66, 8.12, 13.27], [-7.66, 7.22, 14.54], [-6.38, 9.93, 14.54], [-6.38, 9.03, 15.82], [-7.66, 8.12, 15.82], [-7.66, 7.21, 17.08], [-6.38, 9.92, 17.09], [-6.38, 9.0, 18.41], [-7.66, 8.13, 18.39], [-7.67, 7.03, 19.45], [-6.37, 9.95, 19.62], [-5.11, 7.03, 7.12], [-3.83, 6.38, 6.9], [-3.83, 5.41, 8.12], [-5.11, 4.53, 8.14], [-5.11, 3.61, 9.46], [-3.83, 6.32, 9.44], [-3.83, 5.42, 10.71], [-5.11, 4.51, 10.71], [-5.11, 7.22, 11.99], [-3.83, 6.32, 11.99], [-3.83, 5.42, 13.27], [-5.11, 4.51, 13.27], [-5.11, 3.61, 14.54], [-3.83, 6.32, 14.54], [-3.83, 5.42, 15.82], [-5.11, 4.51, 15.82], [-5.11, 3.6, 17.08], [-3.83, 6.31, 17.09], [-3.83, 5.41, 18.42], [-5.11, 4.53, 18.4], [-5.12, 3.42, 19.43], [-3.83, 6.37, 19.65], [-7.66, 3.42, 7.12], [-6.38, 2.76, 6.9], [-3.83, 9.02, 8.12], [-5.11, 8.14, 8.14], [-5.11, 7.22, 9.46], [-6.38, 2.71, 9.44], [-3.83, 9.03, 10.71], [-5.11, 8.12, 10.71], [-7.66, 3.61, 11.99], [-6.38, 2.71, 11.99], [-3.83, 9.03, 13.27], [-5.11, 8.12, 13.27], [-5.11, 7.22, 14.54], [-6.38, 2.71, 14.54], [-3.83, 9.03, 15.82], [-5.11, 8.12, 15.82], [-5.11, 7.21, 17.08], [-6.38, 2.7, 17.09], [-3.83, 9.01, 18.42], [-5.1, 8.13, 18.39], [-5.11, 7.03, 19.43], [-6.38, 2.75, 19.64], [-2.55, 7.03, 7.12], [-1.28, 6.38, 6.9], [-1.28, 5.41, 8.12], [-2.55, 4.53, 8.14], [-2.55, 3.61, 9.46], [-1.28, 6.32, 9.44], [-1.28, 5.42, 10.71], [-2.55, 4.51, 10.71], [-2.55, 7.22, 11.99], [-1.28, 6.32, 11.99], [-1.28, 5.42, 13.27], [-2.55, 4.51, 13.27], [-2.55, 3.61, 14.54], [-1.28, 6.32, 14.54], [-1.28, 5.42, 15.82], [-2.55, 4.51, 15.82], [-2.55, 3.6, 17.07], [-1.28, 6.32, 17.09], [-1.26, 5.43, 18.41], [-2.55, 4.53, 18.4], [-2.58, 3.44, 19.41], [-1.27, 6.39, 19.65], [-5.11, 3.42, 7.12], [-3.83, 2.76, 6.9], [-3.83, 1.8, 8.12], [-2.55, 8.14, 8.14], [-2.55, 7.22, 9.46], [-3.83, 2.71, 9.44], [-3.83, 1.81, 10.71], [-2.55, 8.12, 10.71], [-5.11, 3.61, 11.99], [-3.83, 2.71, 11.99], [-3.83, 1.81, 13.27], [-2.55, 8.12, 13.27], [-2.55, 7.22, 14.54], [-3.83, 2.71, 14.54], [-3.83, 1.81, 15.82], [-2.55, 8.12, 15.82], [-2.55, 7.21, 17.08], [-3.83, 2.71, 17.09], [-3.83, 1.78, 18.39], [-2.55, 8.13, 18.4], [-2.55, 7.03, 19.44], [-3.84, 2.76, 19.63], [-0.0, 3.42, 7.12], [-8.94, 6.38, 6.9], [-8.94, 5.41, 8.12], [-0.0, 0.92, 8.14], [-7.66, 10.83, 9.46], [-8.94, 6.32, 9.44], [-8.94, 5.42, 10.71], [0.0, 0.9, 10.71], [0.0, 3.61, 11.99], [-8.94, 6.32, 11.99], [-8.94, 5.42, 13.27], [0.0, 0.9, 13.27], [-7.66, 10.83, 14.54], [-8.94, 6.32, 14.54], [-8.94, 5.42, 15.82], [0.0, 0.9, 15.82], [-7.66, 10.82, 17.08], [-8.94, 6.32, 17.09], [-8.95, 5.42, 18.44], [-0.0, 0.91, 18.4], [-7.64, 10.62, 19.45], [-8.94, 6.37, 19.65], [-0.0, 7.03, 7.12], [1.28, 6.38, 6.9], [1.28, 5.41, 8.12], [-0.0, 4.53, 8.14], [0.0, 3.61, 9.46], [1.28, 6.32, 9.44], [1.28, 5.42, 10.71], [0.0, 4.51, 10.71], [0.0, 7.22, 11.99], [1.28, 6.32, 11.99], [1.28, 5.42, 13.27], [0.0, 4.51, 13.27], [0.0, 3.61, 14.54], [1.28, 6.32, 14.54], [1.28, 5.42, 15.82], [0.0, 4.51, 15.82], [0.0, 3.61, 17.1], [1.28, 6.31, 17.09], [1.27, 5.4, 18.41], [-0.01, 4.53, 18.38], [-0.01, 3.54, 19.6], [1.29, 6.34, 19.63], [-2.55, 3.42, 7.12], [-1.28, 2.76, 6.9], [-1.28, 1.8, 8.12], [-2.55, 0.92, 8.14], [0.0, 7.22, 9.46], [-1.28, 2.71, 9.44], [-1.28, 1.81, 10.71], [0.0, 8.12, 10.71], [-2.55, 3.61, 11.99], [-1.28, 2.71, 11.99], [-1.28, 1.81, 13.27], [-2.55, 0.9, 13.27], [0.0, 7.22, 14.54], [-1.28, 2.71, 14.54], [-1.28, 1.81, 15.82], [-2.55, 0.9, 15.82], [0.0, 7.22, 17.09], [-1.28, 2.71, 17.08], [-1.27, 1.79, 18.37], [-2.55, 0.92, 18.36], [0.03, 7.18, 19.58], [-1.31, 2.73, 19.61], [-5.63, 6.57, 44.26], [-5.95, 8.72, 42.91], [-3.54, 5.83, 42.98], [1.85, 5.96, 42.43], [-3.27, 7.77, 41.31], [-8.72, 7.67, 40.77], [-0.93, 6.94, 40.69], [-6.34, 6.83, 40.13], [-1.32, 5.05, 39.0], [-6.01, 8.74, 38.46], [-3.65, 5.87, 38.35], [1.85, 5.95, 37.88], [-3.25, 7.76, 36.66], [-8.76, 7.67, 36.18], [-0.91, 6.94, 36.08], [-6.4, 6.86, 35.61], [-1.3, 5.06, 34.38], [-6.01, 8.74, 33.92], [-3.65, 5.87, 33.81], [1.85, 5.95, 33.34], [-3.25, 7.76, 32.11], [-8.76, 7.67, 31.64], [-0.91, 6.94, 31.54], [-6.4, 6.86, 31.07], [-1.3, 5.06, 29.84], [-6.01, 8.74, 29.37], [-3.65, 5.87, 29.27], [1.85, 5.95, 28.79], [-3.25, 7.76, 27.57], [-8.76, 7.67, 27.1], [-0.91, 6.9, 26.98], [-6.42, 6.86, 26.4], [-1.27, 4.98, 25.32], [-5.96, 8.81, 24.74], [-3.71, 5.79, 24.74], [1.93, 6.11, 24.19], [-3.21, 7.59, 22.99], [-8.42, 7.73, 22.63], [-0.77, 6.75, 22.87], [-0.27, 4.82, 21.41], [-6.91, 2.96, 44.26], [-7.23, 5.11, 42.91], [-4.82, 2.22, 42.98], [0.58, 2.35, 42.43], [-4.54, 4.15, 41.31], [-10.0, 4.06, 40.77], [-2.2, 3.33, 40.69], [-7.62, 3.22, 40.13], [-2.59, 1.44, 39.0], [-7.29, 5.13, 38.46], [-4.93, 2.26, 38.35], [0.57, 2.34, 37.88], [-4.53, 4.15, 36.66], [-10.03, 4.06, 36.18], [-2.18, 3.33, 36.08], [-7.68, 3.25, 35.61], [-2.58, 1.45, 34.38], [-7.29, 5.13, 33.92], [-4.93, 2.26, 33.81], [0.57, 2.34, 33.34], [-4.53, 4.15, 32.11], [-10.03, 4.06, 31.64], [-2.18, 3.33, 31.54], [-7.68, 3.25, 31.07], [-2.58, 1.45, 29.84], [-7.29, 5.13, 29.37], [-4.93, 2.26, 29.27], [0.57, 2.34, 28.79], [-4.53, 4.15, 27.57], [-10.03, 4.06, 27.1], [-2.2, 3.28, 27.03], [-7.67, 3.27, 26.47], [-2.51, 1.39, 25.33], [-7.33, 5.12, 24.72], [-4.93, 2.15, 24.65], [0.57, 2.44, 24.14], [-4.64, 4.11, 23.05], [0.21, 0.61, 22.32], [-2.15, 3.39, 22.58], [-1.97, 1.34, 21.27]], "largest_force_eV_per_A": 0.178}, "notes_on_the_results": {"warnings": ["The joined cell has rearranged, moving an atom of Ge in GeSe by 1.2 Å, and another search could end elsewhere.", "The calculated cell of GeSe differs in shape from its measured one by over 5%, so the fit and the strains may not be the real crystal's."]}, "run_times": ["structure search with the learned potential PET-MAD and D3 (278 atoms): 968 s on 16 vCPUs (Intel Xeon).", "r²SCAN+rVV10 potentials and edges of a bulk crystal in our DFT code, 2 runs (2 to 8 atoms): 5 to 7 s each on 16 vCPUs (AMD EPYC).", "HSE06 band edges of a bulk crystal in our DFT code, 2 runs (2 to 8 atoms): 6 to 10 s each on 16 vCPUs (AMD EPYC).", "r²SCAN+rVV10 relaxation of a slab in our DFT code, 3 runs (80 to 278 atoms): 114 to 1,271 s each on 16 vCPUs (AMD EPYC, Intel Xeon).", "r²SCAN+rVV10 single point of a slab in our DFT code, 3 runs (80 to 278 atoms): 70 to 554 s each on 16 vCPUs (AMD EPYC, Intel Xeon)."]}